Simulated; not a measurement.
{"formula": "BiKrF7", "space_group": "P2_1/c", "property": "refractive index and optical absorption", "method": {"name": "r²SCAN+rVV10 by independent particles, moved to HSE06's gap, without excitons, local fields, phonons or spin–orbit coupling", "program": "dft", "known_error": "In our tests on three crystals of molecules or rare-gas atoms the refractive index was 6 to 9% too high, partly because their relaxed cells are denser than the measured ones."}, "notes": ["Local fields, which are strong in a molecule or a molecular ion, would lower the index most along its bonds, and can halve the birefringence. If p, d or f levels of Bi form a band edge, spin–orbit coupling mixes them, which can brighten a weak or forbidden transition, though not one that parity forbids.", "The onsets rest on HSE06's gap, which is too narrow in such crystals, and leave out excitons, which lower a real edge and so take back much of that error, or reverse it. In our two tests, that gap lay 0.3 and 0.4 eV above the measured edge of absorption.", "The remaining notes are on the crystal's structure and ground state.", "In a crystal of molecules, the gap in r²SCAN+rVV10 was typically 35 to 45% narrower than by G₀W₀ in our tests."], "structure": {"cell": {"a": 5.161, "b": 10.608, "c": 10.76, "beta": 96}, "sites": [["Bi", "4e", 0.097, 0.009, 0.2622], ["Kr", "4e", 0.4837, 0.7312, 0.9784], ["F", "4e", 0.0092, 0.6401, 0.1217], ["F", "4e", 0.0926, 0.5822, 0.3907], ["F", "4e", 0.1899, 0.103, 0.6963], ["F", "4e", 0.2555, 0.6359, 0.6826], ["F", "4e", 0.3038, 0.5611, 0.9335], ["F", "4e", 0.3528, 0.1221, 0.9781], ["F", "4e", 0.4176, 0.1105, 0.2482]], "relaxed_in": "r²SCAN+rVV10", "starting_structure": "a measured one from the Crystallography Open Database"}, "values": {"refractive_index_at_long_wavelengths": 1.64, "electronic_permittivity": 2.68, "refractive_index_at_589_nm": 1.67, "refractive_index_at_589_nm_by_polarisation": {"at 17° from c": 1.54, "at 23° from a": 1.63, "along b": 1.82}, "birefringence_at_long_wavelengths": 0.262, "birefringence_at_589_nm": 0.288, "abbe_number": 28, "onset_of_direct_absorption_at_1_per_μm_eV": 4.9, "onset_above_band_gap_eV": 0.16, "onset_of_direct_absorption_at_10_per_μm_eV": 5.16, "direct_absorption_at_589_nm_per_μm": 0, "efficiency_of_an_ideal_solar_cell_0.5_μm_thick_by_direct_absorption_percent": 0.0}, "ground_state": {"method": "r²SCAN+rVV10", "program": "dft", "energy_above_hull_meV_per_atom": 0, "magnetic_order": "none"}, "notes_on_the_results": {"notes": ["Every transition is moved up by 1.48 eV, which makes the least direct gap 4.74 eV, as in HSE06. That is also its band gap.", "The transition across r²SCAN+rVV10's least direct gap, at Γ, is forbidden or nearly so: its Kane energy 2|p|²/m is under 0.01 eV. The first transition at that point whose mean Kane energy is 1 eV or more lies 1.19 eV higher.", "The polarisations' onsets lie close together: their spread, from where one reaches 1 per μm to where all do, is 0.07 eV.", "Up to 12 eV, the mean ε₂, smoothed by 0.1 eV, has 5 peaks, of which the lowest in energy and the most prominent are 3.8 at 6.7 eV, 3.1 at 7.9 eV, 3.9 at 8.7 eV and 0.43 at 11.0 eV.", "The remaining notes are on the crystal's structure and ground state.", "Its volume ends 5% smaller than in the measured structure from which it began. The calculation leaves out thermal and zero-point expansion."]}, "run_times": {"this_property": ["HSE06 single point with band energies (36 atoms, 12 k-points, bands at 7 k-points): 38 s on 16 vCPUs (Intel Xeon).", "r²SCAN+rVV10 single point with independent-particle optics (36 atoms, 45 k-points, 263 bands, k·p interpolation between the k-points): 66 s on 16 vCPUs (Intel Xeon).", "r²SCAN+rVV10 single point with independent-particle optics (36 atoms, 45 k-points, 1 k-point for the optics, 60 empty bands): 28 s on 16 vCPUs (Intel Xeon).", "Together these used 35 vCPU-minutes."]}}